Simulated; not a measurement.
{"formula": "CrO2", "space_group": "P4_2/mnm", "property": "relaxed structure and ground state", "method": {"name": "vdW-DF3-opt2", "program": "VASP 6.6.1", "in_general": "The crystal is relaxed with density functional theory in VASP, a plane-wave PAW code, using vdW-DF3-opt2, a nonlocal van der Waals functional, with spin. DFT starts from a learned potential's guess (PET-MAD or PET-OMat) where that lies near the starting structure, and from the starting structure too where the guess goes far. A few collinear magnetic orders are tried wherever a moment survives, and the relaxation keeps the starting symmetry unless such an order lowers it. All this is at 0 K, for perfectly ordered crystals, without zero-point energy, spin–orbit coupling or a Hubbard U. VASP gives the energies, forces and stresses, and our own optimiser moves the atoms and the cell, with the stress corrected for the finite cutoff.", "caveats": ["This functional's exchange is a GGA's, which makes a magnetic insulator's gap far too narrow, or closes it. In our test rev-vdW-DF2 gave NiCl₂ 1.0 eV, where HSE06 gave 4.2.", "The ground state's runs didn't search the filling of the open d or f shell, so a state of lower energy, perhaps with a gap, may have been missed."]}, "notes": ["This functional's exchange is a GGA's, which makes a magnetic insulator's gap far too narrow, or closes it. In our test rev-vdW-DF2 gave NiCl₂ 1.0 eV, where HSE06 gave 4.2."], "structure": {"cell": {"a": 4.412, "c": 2.906}, "sites": [["Cr", "2a", 0, 0, 0], ["O", "4f", 0.3031, 0.3031, 0]], "relaxed_in": "vdW-DF3-opt2", "starting_structure": "a measured one from the Crystallography Open Database", "before_relaxation": {"space_group": "P4_2/mnm", "cell": {"a": 4.421, "c": 2.917}, "sites": [["Cr", "2a", 0, 0, 0], ["O", "4f", 0.301, 0.301, 0]]}}, "values": {"volume_Å3_per_atom": 9.43, "density_g_per_cm3": 4.93, "formation_energy_eV_per_atom": -2.109, "band_gap_eV": 0.0, "magnetic_order": "ferromagnetic", "net_spin_moment_μB_per_formula_unit": 2.0, "largest_atomic_spin_moment_μB": 1.72}, "measured": ["Measured at an unlisted temperature: a = 4.421 Å and c = 2.917 Å (Baur and Khan, Acta Crystallographica B, 1971; COD 9007540). The relaxed volume is 0.8% smaller. In the measured cell, the relaxed fractional coordinates put every atom within 0.02 Å of its measured place."], "notes_on_the_results": {"notes": ["Relaxed CrO₂: space group P4_2/mnm, 6 atoms in the primitive cell, 9.43 Å³ per atom, 4.93 g/cm³", "Neighbours: Cr has 6 O (2 at 1.89 and 4 at 1.90 Å) [CrO₆ octahedron, angles 80 to 100°]. O has 3 Cr (1 at 1.89 and 2 at 1.90 Å). The shortest Cr–Cr distance is 2.91 Å.", "Formation energy: −2.109 eV per atom, from antiferromagnetic bcc Cr (space group Im-3m) and O₂ molecules.", "Magnetism: ferromagnetic, with a net moment of 2.00 μB per formula unit (μ₀M = 0.824 T). The moments within atomic spheres, whose radii are about 0.4 of each atom's shortest bond and so grow with it, are Cr 1.72, O −0.06 μB.", "This is the lowest state found from 16 collinear starts. On the structure relaxed from parallel spins, rougher runs with fewer k-points give the states these energies in meV per Cr, by the share of Cr–Cr pairs that are opposed: parallel, 0; none at 2.91 Å, 1/4 at 3.44 Å and half at 4.41 Å, +27; none at 2.91 Å, half at 3.44 Å and half at 4.41 Å, +50; half at 2.91 Å, 1/4 at 3.44 Å and none at 4.41 Å, +55; all at 2.91 Å, half at 3.44 Å and half at 4.41 Å, +126. With each relaxed and with the full k-points, the best other state lies 26 meV per Cr higher. The best other state turns over less often than the simplest orders do, as with two layers up and two down, or unevenly, as with one spin in four. The lowest of those simplest orders lies at +99 meV per Cr with the full k-points. The list leaves out further states, from +110 up.", "Band gap (vdW-DF3-opt2): none, so it is a metal. Its electrons could fill whole bands, but these overlap the next by at least 1.21 eV. The density of states at the Fermi level, averaged over about 0.1 eV, is 0.23 per eV per atom. Its spin polarisation is 100%, in favour of the majority spin. It is a half-metal: the minority spin has a gap of 1.56 eV, with the Fermi level 0.97 eV above the gap's lower edge."]}, "run_times": {"this_calculation": ["VASP, vdW-DF3-opt2 single point, 22 runs: from 16 s (6 atoms, 72 k-points, spin-polarised, light settings) to 5.7 min (12 atoms, 400 k-points, spin-polarised) on 16 vCPUs, summing to 29 min.", "VASP, vdW-DF3-opt2 single point, 5 runs (24 atoms, spin-polarised): from 1.8 min (72 k-points, light settings) to 11 min (256 k-points) on 32 vCPUs, summing to 22 min.", "The learned potential PET-OMat, finite-difference Hessian to precondition DFT's relaxation, 6 runs: from 11 s (6 atoms) to 15 s (24 atoms) on 4 vCPUs (AMD EPYC), summing to 77 s.", "VASP, vdW-DF3-opt2 relaxation, 4 runs (spin-polarised): from 3.2 min (6 atoms, 320 k-points, 4 steps) to 17 min (12 atoms, 192 k-points, 6 steps) on 16 vCPUs (Intel Xeon), summing to 36 min.", "VASP, vdW-DF3-opt2 relaxation, 2 runs (24 atoms, spin-polarised): 11 min (100 k-points, 5 steps) and 12 min (80 k-points, 4 steps) on 32 vCPUs (Intel Xeon).", "VASP, vdW-DF3-opt2 single point with band energies (6 atoms, 1,024 k-points, bands at 213 k-points, spin-polarised): 2.0 min on 16 vCPUs (AMD EPYC).", "Together these used 43 vCPU-hours."]}}